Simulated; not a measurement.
{"formula": "La2CoIr3P4", "space_group": "P-4m2", "property": "Mössbauer parameters", "of": {"nucleus": "193Ir"}, "method": {"name": "r²SCAN", "program": "dft", "known_error": "These runs use the DFT code's usual PAW data, as the ground state did."}, "notes": ["The hyperfine field rests on the calculated magnetic order, leaves out its orbital and dipolar parts, which can be as large, and isn't given as a value. It has hardly been tested at this nucleus, and may be several times off.", "Spin–orbit coupling is left out, which can move the gradients at and beside Ir. In our tests it moved some heavy elements' by next to nothing, and Bi's in Bi₂Se₃ by over half.", "The gradients are those of the magnetic state, whose order, uneven filling of the orbitals or slight distortion can give a site a gradient or an asymmetry that the structure's symmetry forbids.", "The remaining notes are on the crystal's structure and ground state.", "r²SCAN puts the magnetic metals Cr, Fe and Co too low in energy beside many of their compounds, so one that has been made can seem unstable, most of all where that element is among its competing phases.", "r²SCAN can give a metal moments that are too large, or that the real one lacks, and can choose the wrong order."], "caution": "Some of these results are doubtful; see the notes after them.", "structure": {"cell": {"a": 4.217, "c": 9.464}, "sites": [["La", "2g", 0, 0.5, 0.2545], ["Co", "1a", 0, 0, 0], ["Ir", "1b", 0.5, 0.5, 0], ["Ir", "2g", 0, 0.5, 0.6116], ["P", "1c", 0.5, 0.5, 0.5], ["P", "1d", 0, 0, 0.5], ["P", "2g", 0, 0.5, 0.8728]], "relaxed_in": "r²SCAN", "starting_structure": "a calculated one from the Alexandria database"}, "values": {"sites": {"Ir1": {"isomer_shift_mm_per_s": -0.43, "quadrupole_splitting_mm_per_s": -0.85, "Vzz_1e21_V_per_m2": -5.51, "asymmetry": 0, "Vzz_axis": "along c", "contact_hyperfine_field_T": null}, "Ir2": {"isomer_shift_mm_per_s": 0.59, "quadrupole_splitting_mm_per_s": -0.12, "contact_hyperfine_field_T": null}}, "mean_isomer_shift_mm_per_s": 0.25}, "ground_state": {"method": "r²SCAN", "program": "dft", "energy_above_hull_meV_per_atom": 29, "magnetic_order": "antiferromagnetic"}, "notes_on_the_results": {"notes": ["The parameters are for atoms at rest. Velocities are for the γ ray of 73 keV. The splitting has the sign of eQVzz, for the ground level's tabulated quadrupole moment Q of +751 mb (Stone, IAEA, INDC(NDS)-0833, 2021). A site's number counts its element's sites in the structure's order.", "At Ir1 the calculation gives a contact hyperfine field of zero.", "At Ir2, a coarser mesh of k-points changes the quadrupole splitting by 0.06 mm/s.", "So its gradient, in 10²¹ V/m², isn't given as a value: Vzz = −0.72 along c (towards a neighbouring P) and η = 0.59.", "At Ir2 the calculation gives a contact hyperfine field of zero.", "By Löwdin's projections in the DFT code, Ir1's d orbitals hold 8.09 electrons, and dxy + dx²−y² − (dxz + dyz)/2 − dz² is −0.19, with z along the axis of Vzz; Ir2's d orbitals hold 8.02 electrons, and dxy + dx²−y² − (dxz + dyz)/2 − dz² is −0.16, with z along the axis of Vzz. These counts move charge from anions to cations, so they compare only between sites with like neighbours, and to about 0.03 electron. A positive imbalance makes Vzz more positive, but uneven p orbitals, which aren't counted, often outweigh it.", "The isomer shift is against Ir metal, from the density at the nucleus by a straight line that is fitted to the measured shifts of 7 sites. So few sites make the known error itself unsure, and five of them are complex ions, which we calculated in salts of our own choice."]}, "run_times": {"this_property": ["r²SCAN single point with electric field gradients (20 atoms, 576 k-points, spin-polarised): 5.1 min on 16 vCPUs (Intel Xeon).", "r²SCAN single point with electric field gradients on a coarser k-mesh as a check (20 atoms, 288 k-points, spin-polarised): 4.1 min on 4 vCPUs (Intel Xeon).", "r²SCAN single point (20 atoms, 288 k-points, spin-polarised): 71 s on 16 vCPUs (AMD EPYC).", "Together these used 2.0 vCPU-hours."]}}